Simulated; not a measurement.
{"formula": "Na2HgAuBr6", "space_group": "P1", "property": "refractive index and optical absorption", "method": {"name": "r²SCAN+rVV10 by independent particles, moved to HSE06's gap, without excitons, local fields, phonons or spin–orbit coupling", "program": "dft", "known_error": "We have no test on magnets, and in our tests on 54 other crystals with direct gaps over 1.2 eV, it missed the refractive index measured below the gap by 3% on average."}, "notes": ["Spin–orbit coupling, which is left out, may change the gap and this spectrum.", "The onsets share the error of HSE06's gap. We have no test on such magnets, and in our tests on 44 magnetic insulators of 3d metals HSE06 missed the measured gap by 0.7 eV on average.", "The remaining notes are on the crystal's structure and ground state.", "Without a U, the gap in r²SCAN+rVV10 of a compound with moments on an open d shell can be several times too narrow.", "r²SCAN+rVV10 can choose the wrong magnetic order, or give one to a crystal that really has none."], "caution": "Some of these results are doubtful; see the notes after them.", "values": {"refractive_index_at_long_wavelengths": 2.14, "electronic_permittivity": 4.57, "refractive_index_at_589_nm": 2.24, "refractive_index_at_589_nm_by_polarisation": {"at 57° from b": 2.07, "at 37° from a": 2.28, "at 25° from c": 2.35}, "birefringence_at_long_wavelengths": 0.244, "birefringence_at_589_nm": 0.282, "abbe_number": null, "onset_of_direct_absorption_at_1_per_μm_eV": 1.3, "onset_above_band_gap_eV": 0.06, "onset_of_direct_absorption_at_10_per_μm_eV": 1.32, "direct_absorption_at_589_nm_per_μm": 0, "efficiency_of_an_ideal_solar_cell_0.5_μm_thick_by_direct_absorption_percent": 11.0}, "structure": {"cell": {"a": 6.877, "b": 7.128, "c": 7.522, "alpha": 68.42, "beta": 64.76, "gamma": 65.22}, "sites": [["Na", "1a", 0, 0, 0], ["Na", "1a", 0.4607, 0.5268, 0.5152], ["Hg", "1a", 0.1678, 0.1908, 0.4411], ["Au", "1a", 0.6562, 0.6813, 0.959], ["Br", "1a", 0.0158, 0.7868, 0.7247], ["Br", "1a", 0.2805, 0.603, 0.1908], ["Br", "1a", 0.391, 0.1076, 0.6697], ["Br", "1a", 0.5828, 0.9001, 0.2035], ["Br", "1a", 0.7414, 0.4171, 0.7578], ["Br", "1a", 0.9124, 0.2785, 0.2442]], "relaxed_in": "r²SCAN+rVV10", "starting_structure": "a calculated one from the Alexandria database"}, "ground_state": {"method": "r²SCAN+rVV10", "program": "dft", "energy_above_hull_meV_per_atom": 63, "magnetic_order": "antiferromagnetic"}, "notes_on_the_results": {"notes": ["Every transition is moved up by 0.69 eV, which makes the least direct gap 1.30 eV, as in HSE06. The band gap in HSE06 is 1.24 eV, and without phonons nothing is absorbed between the two.", "The transition across r²SCAN+rVV10's least direct gap is weak: its Kane energy 2|p|²/m is 0.02 eV, as a mean over polarisations. The first transition at that point whose mean Kane energy is 1 eV or more lies 2.75 eV higher. But absorption is strong just above that gap, so the transition across the least direct gap doesn't describe the edge.", "Up to 8 eV, the mean ε₂, smoothed by 0.1 eV, has peaks of 2.5 at 2.9 eV, 3.5 at 4.5 eV, 3.0 at 5.8 eV and 3.0 at 6.6 eV.", "The mean index rises by 0.2459 from 656 to 486 nm, for an Abbe number of 5.0, which doesn't count, since the crystal absorbs at or near those wavelengths.", "Sunlight (AM1.5G) offers 38.1 mA/cm² above the band gap of 1.24 eV, of which a film 500 nm thick on a mirror, with no reflection at its front, absorbs 13.1 by direct transitions. With only the radiative loss of a perfect absorber with that gap, a film's efficiency would be 11.0%. That is as uncertain as the absorption near the edge.", "The shift exceeds the gap that it corrects, so the strength of the absorption near the edge is uncertain. Where that absorption is strong, the index is uncertain too, even at long wavelengths. In a magnet one shift for all transitions is crude, and those within an ion's own shell, which colour many such crystals, are missing. If p, d or f levels of Hg and Au form a band edge, spin–orbit coupling mixes them, which can brighten a weak or forbidden transition, though not one that parity forbids."]}, "run_times": {"this_property": ["HSE06 single point with band energies (20 atoms, 18 k-points, bands at 9 k-points, spin-polarised): 3.0 min on 32 vCPUs (Intel Xeon).", "r²SCAN+rVV10 single point with independent-particle optics (20 atoms, 72 k-points, 203 bands, k·p interpolation between the k-points, spin-polarised): 3.2 min on 16 vCPUs (Intel Xeon).", "r²SCAN+rVV10 single point with independent-particle optics (20 atoms, 72 k-points, 1 k-point for the optics, 32 empty bands, spin-polarised): 71 s on 16 vCPUs (Intel Xeon).", "Together these used 2.8 vCPU-hours."]}}